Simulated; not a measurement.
{"formula": "TmCu2Si2", "space_group": "I4/mmm", "property": "plasma frequency and Fermi velocity", "method": {"name": "r²SCAN", "program": "Our DFT code and BoltzTraP2 26.3.1", "known_error": "In our tests on 28 metals, its plasma frequencies missed the measured ones by 13% in the median and were mostly too high, most of all in the magnets Fe and FeSn, at 1.7 and 2.6 times the measured."}, "notes": ["BoltzTraP2 interpolated the bands from 264 irreducible k-points. The sums over the Fermi surface are at 300 K, without spin–orbit coupling. The plasma frequency is Drude's, unscreened. All electrons are taken to have one mean free path λ, which isn't calculated. Correlations that make electrons heavier are left out.", "The remaining notes are on the crystal's structure and ground state.", "Tm is calculated as trivalent, with its 4f electrons held in the core, so their moment and levels are left out. Its PAW file is pslibrary's, regenerated with an added f projector that was set by agreement with VASP."], "values": {"plasma_frequency_eV": 4.86, "rms_fermi_velocity_1e5_m_per_s": 7.98, "resistivity_times_mean_free_path_1e-16_ohm_m2": 17.5, "lowest_plasma_frequency_eV": 4.53, "highest_plasma_frequency_eV": 5.02, "resistivity_times_mean_free_path_along_best_axis_1e-16_ohm_m2": 17.0, "resistivity_times_mean_free_path_along_worst_axis_1e-16_ohm_m2": 17.8}, "structure": {"cell": {"a": 3.915, "c": 9.911}, "sites": [["Tm", "2a", 0, 0, 0], ["Cu", "4d", 0, 0.5, 0.25], ["Si", "4e", 0, 0, 0.383]], "relaxed_in": "r²SCAN", "starting_structure": "a calculated one from the Materials Project"}, "ground_state": {"method": "r²SCAN", "program": "our DFT code", "energy_above_hull_meV_per_atom": 0, "magnetic_order_without_4f_moments": "none"}, "notes_on_the_results": {"notes": ["The plasma frequency is 5.02 eV in the ab plane and 4.53 along c, with a root mean square of 4.86.", "The resistivity times λ is 17.8 × 10⁻¹⁶ Ω m² in the ab plane and 17.0 along c, with a harmonic mean of 17.5."]}, "run_times": {"this_property": ["Our DFT code, r²SCAN single point with band energies, 3 runs (5 atoms, 576 k-points): from 9 s (bands at 100 k-points) to 13 s (bands at 320 k-points) on 4 vCPUs (AMD EPYC), summing to 35 s.", "BoltzTraP2, band interpolation and Boltzmann transport, 2 runs (5 atoms, 2 bands): 7 s (100 irreducible k-points) and 7 s (264 irreducible k-points) on 4 vCPUs (Intel Xeon).", "Together these used 3.3 vCPU-minutes."]}}